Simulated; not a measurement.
{"formula": "Fe2Zn", "space_group": "I4_1/amd", "property": "orbital make-up of the electronic states", "method": {"name": "r²SCAN, with Löwdin's projections of the states", "program": "our DFT code", "known_error": "In our tests on 61 crystals, our DFT code and VASP agreed within 0.05 eV on a centre and 1 point on a share nine times in ten, but another choice of orbitals often changes a share by 10 to 60% of itself, and typically moves a centre by 0.1 eV, or by 0.3 for an early metal's d and 0.7 for a metal's p."}, "notes": ["Our DFT code projects the states on free atoms' orbitals, made orthogonal by Löwdin's method, and our own script averages over energy, so counts and shares are approximate.", "A shell's centre is the mean energy of the middle 80% of its filled states, over all its element's atoms, and its marks are the means around their 10% and 90% points. Its count includes its share of the bonds, so a formally empty shell has one too.", "In our tests against measurement (in arXiv:1505.05245 and arXiv:2007.11150), r²SCAN put the d states of Zn and Cd 1.6 to 3.2 eV too high.", "Energies are from the Fermi level, and states are counted down to −12 eV, or −17 for Zn 3d. A shell may have gaps between its marks, so its centre is a mean and needn't be a level. Weight in a distant band can pull a mark far out, and the centre too.", "Densities of states are of both spins, and are converged to about 5%, except beside narrow peaks and in dips. Those at the Fermi level are averaged over about 0.1 eV, so beside a steep edge they take in its tail.", "The rest of the states lies in shells that aren't named, such as most elements' outer s, or in no orbital, as between the atoms. Most metals' empty p shells aren't projected on, so their neighbours' counts and shares take in part of that weight.", "The remaining notes are on the crystal's structure and ground state.", "r²SCAN puts the magnetic metals Cr, Fe and Co too low in energy beside many of their compounds, so one that has been made can seem unstable, most of all where that element is among its competing phases.", "r²SCAN can give a metal moments that are too large, or that the real one lacks, and can choose the wrong order."], "values": {"filled_shells": {"Fe 3d": {"electrons_per_atom": 6.8, "centre_eV": -2.58, "lower_mark_eV": -4.5, "upper_mark_eV": -0.8}, "Zn 3d": {"electrons_per_atom": 9.9, "centre_eV": -7.53, "lower_mark_eV": -7.9, "upper_mark_eV": -6.9}}, "states_at_the_fermi_level_per_eV_per_atom": 0.42, "mean_states_per_eV_per_atom_in_ranges_from_the_fermi_level": {"−1.5 to 0 eV": 0.82, "−0.3 to 0 eV": 0.49, "0 to 0.3 eV": 0.43, "0 to 1.5 eV": 0.58}, "shares_at_the_fermi_level_percent": {"Fe 3d": 71, "Zn 3d": 1, "the rest": 28}, "states_at_the_fermi_level_per_eV_per_atom_of_its_element": {"Fe 3d": 0.45, "Zn 3d": 0.01}}, "structure": {"origin_choice": 2, "cell": {"a": 3.636, "c": 22.26}, "sites": [["Fe", "8e", 0, 0.25, 0.1236], ["Fe", "8e", 0, 0.25, 0.793], ["Zn", "8e", 0, 0.25, 0.292]], "relaxed_in": "r²SCAN", "starting_structure": "a calculated one from the Alexandria database"}, "ground_state": {"method": "r²SCAN", "program": "our DFT code", "energy_above_hull_meV_per_atom": 22, "magnetic_order": "ferromagnetic"}, "notes_on_the_results": {"notes": ["Within 1.5 eV of the Fermi level the density of states, per eV and atom and averaged over about 0.1 eV, is highest (1.22) at the lower end of that range. Within 1.5 eV of the Fermi level it is lowest (0.40) at +0.75 eV."]}, "run_times": {"this_property": ["Our DFT code, r²SCAN single point with density of states (12 atoms, 10×10×10 k-mesh, 18×18×18 k-mesh for the density of states, spin-polarised): 2.4 min on 16 vCPUs (Intel Xeon)."]}}